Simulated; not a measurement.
{"guest": "Cu", "face": "Ru(10-15)", "about": "Cu in place of Ru, from the face inwards. That bears on whether it gathers at the face of a growing film of Ru, or is buried in it. The face was cut from the crystal with a = 2.71, c = 4.28 Å. It has narrow (0001) terraces, between steps of both close-packed sorts.", "method": "Plane-wave PAW DFT in VASP 6.6.1, with its usual datasets at 450 eV. rev-vdW-DF2 made the structures, from the proposals of the learned potential PET-MAD. RPBE, BEEF-vdW and r²SCAN+rVV10 are single points on those, with all lengths scaled to each one's own lattice. The face is an ideal one, in a small cell with no other defect, and energies are electronic unless they say otherwise. The slab is Ru78, 9.6 Å thick with its lowest 21 atoms held, in a cell of 1.01 nm² by 23.3 Å. Its k-mesh is 2×3 shifted for structures and 3×4 shifted for energies, which are extrapolated from a Gaussian smearing of 0.2 eV, and have a dipole correction. The slab's runs have no spin, and each state was tested for a magnet from one start in rev-vdW-DF2. Against rev-vdW-DF2's, lengths are +0.9% in RPBE, +0.8% in BEEF-vdW, -0.3% in r²SCAN+rVV10. The guest is counted from solid Cu, and the atom that it replaces from solid Ru.", "search": "One Ru atom was replaced in each of 4 of its planes. At each site, PET-MAD relaxed 32 starts up to 1.5 Å off the site, and DFT the lowest one or two that stayed within 2.4 Å of it and left the other atoms on theirs. Any structure in which whole planes of the film had slid was set aside, even if lower, since these values are for the unfaulted film. The guest may be lower between the atoms, on top of the face, or where a neighbour has filled the site, none of which is sought here, and nor is any barrier.", "known_errors": ["Our check against measurements, mostly quoted ones, had only lone atoms in pure metals, with no halogen and only two on a lattice site. It added the interstitials' zero-point energies. For the deepest H's energy against the enthalpy of solution in the bulk, in 14 cases (H), rev-vdW-DF2 was off by a mean 0.11 eV (24% of their mean size), and by 21% in the changes between them, which met our mark. The first figure is 42% in RPBE, 52% in BEEF-vdW and 23% in r²SCAN+rVV10. For the face's state against the deepest, beside the enthalpy of segregation, in 15 cases (C, S, Si and H), rev-vdW-DF2 was off by a mean 0.29 eV (23% of their mean size), and by 56% in the changes between them, which missed our mark. The first figure is 25% in RPBE, 25% in BEEF-vdW and 30% in r²SCAN+rVV10. Those on a lattice site were off by 0.70 eV (50%) and 0.75 eV (79%), against measurements that we had marked beforehand as weak.", "In random samples, the differences between a case's states and tops moved by a mean 0.01 eV (1% of their mean size) and at most 0.10 eV, in 174 cases, with two more k-points each way in rev-vdW-DF2. Lone atoms' formation energies then moved by a mean 0.01 eV (1% of their mean size) and at most 0.14 eV, in 171 cases. The Bader charges' grid wasn't tested.", "Our DFT code, a second code with its own datasets, differed on the energies between states and tops by a mean 0.02 eV (1% of their mean size) and at most 0.14 eV, in 122 cases, and in r²SCAN+rVV10 by a mean 0.02 eV (1% of their mean size) and at most 0.15 eV, in 122 cases. It didn't repeat the formation energies.", "On lattice sites, a larger slab moved those differences in rev-vdW-DF2 by a mean 0.11 eV (13% of their mean size) and at most 0.53 eV, in 18 cases, and the formation energies by a mean 0.09 eV (5% of their mean size) and at most 0.59 eV, in 20 cases.", "Between the atoms, a larger slab moved those differences in rev-vdW-DF2 by a mean 0.08 eV (4% of their mean size) and at most 0.37 eV, in 9 cases, and the formation energies by a mean 0.05 eV (4% of their mean size) and at most 0.20 eV, in 9 cases.", "With three times the starts, on the same potential, 1 of 119 states and 1 of 15 tops were new or over 0.05 eV lower."], "sites": [{"site_under_the_outermost_atoms_Å": 0.0, "the_guest_lies": "in the site", "formation_energy_eV": {"rev-vdW-DF2": -0.34, "RPBE": -0.3, "BEEF-vdW": -0.34, "r²SCAN+rVV10": -0.29, "range": "0.05 eV, 16% of their mean size", "signs": "agree"}, "energy_over_that_at_3.9_Å_eV": {"rev-vdW-DF2": -1.18, "RPBE": -1.08, "BEEF-vdW": -1.14, "r²SCAN+rVV10": -1.12, "range": "0.10 eV, 9% of their mean size", "signs": "agree"}, "in_rev-vdW-DF2": {"move_off_the_site_Å": 0.06, "height_over_the_clean_face's_outermost_atoms_Å": 0.06, "nearest_neighbours_Å": {"Ru": [2.58, 2.64, 2.65, 2.68, 2.69, 2.75, 2.75]}, "bader_charge_e": 0.0, "largest_move_of_a_film_atom_Å": 0.05, "it_and_its_neighbours_Å": "Cu 0.00 0.00 0.06; Ru 0.66 0.07 -2.43; Ru -1.69 1.17 -1.61; Ru -1.40 -1.51 -1.61; Ru 2.29 -1.13 -0.76; Ru 2.00 1.60 -0.76; Ru -0.29 2.73 -0.02; Ru 0.30 -2.73 -0.02"}}, {"site_under_the_outermost_atoms_Å": 0.8, "the_guest_lies": "in the site", "formation_energy_eV": {"rev-vdW-DF2": 0.16, "RPBE": 0.16, "BEEF-vdW": 0.13, "r²SCAN+rVV10": 0.2, "range": "0.07 eV, 43% of their mean size", "signs": "agree"}, "energy_over_that_at_3.9_Å_eV": {"rev-vdW-DF2": -0.68, "RPBE": -0.62, "BEEF-vdW": -0.67, "r²SCAN+rVV10": -0.63, "range": "0.06 eV, 9% of their mean size", "signs": "agree"}, "in_rev-vdW-DF2": {"move_off_the_site_Å": 0.16, "height_over_the_clean_face's_outermost_atoms_Å": -0.64, "nearest_neighbours_Å": {"Ru": [2.65, 2.65, 2.67, 2.68, 2.68, 2.71, 2.71, 2.74, 2.74]}, "bader_charge_e": 0.04, "largest_move_of_a_film_atom_Å": 0.04, "it_and_its_neighbours_Å": "Cu 0.00 0.00 -0.64; Ru -2.33 1.11 -0.04; Ru -2.04 -1.58 -0.04; Ru 0.64 0.07 -3.23; Ru 2.27 -1.12 -1.50; Ru 1.98 1.59 -1.50; Ru -1.36 -1.50 -2.44; Ru -1.65 1.17 -2.44; Ru 0.19 -2.73 -0.76; Ru -0.40 2.71 -0.76"}}, {"site_under_the_outermost_atoms_Å": 2.3, "the_guest_lies": "in the site", "formation_energy_eV": {"rev-vdW-DF2": 0.74, "RPBE": 0.73, "BEEF-vdW": 0.71, "r²SCAN+rVV10": 0.71, "range": "0.03 eV, 4% of their mean size", "signs": "agree"}, "energy_over_that_at_3.9_Å_eV": {"rev-vdW-DF2": -0.1, "RPBE": -0.06, "BEEF-vdW": -0.09, "r²SCAN+rVV10": -0.12, "range": "0.06 eV, of values near zero", "signs": "agree"}, "in_rev-vdW-DF2": {"move_off_the_site_Å": 0.09, "height_over_the_clean_face's_outermost_atoms_Å": -2.38, "nearest_neighbours_Å": {"Ru": [2.58, 2.58, 2.6, 2.6, 2.6, 2.63, 2.7, 2.7, 2.74, 2.75, 2.75, 2.75]}, "bader_charge_e": 0.1, "largest_move_of_a_film_atom_Å": 0.08, "it_and_its_neighbours_Å": "Cu 0.00 0.00 -2.38; Ru 0.17 -1.35 -0.20; Ru -0.13 1.35 -0.19; Ru -1.59 1.19 -4.05; Ru -1.30 -1.51 -4.05; Ru 2.13 0.23 -0.91; Ru 0.75 0.08 -4.90; Ru 2.06 1.59 -3.10; Ru 2.36 -1.12 -3.10; Ru -2.02 -1.60 -1.43; Ru -2.31 1.13 -1.43; Ru -0.26 2.73 -2.32; Ru 0.33 -2.73 -2.32"}}, {"site_under_the_outermost_atoms_Å": 3.9, "the_guest_lies": "in the site", "formation_energy_eV": {"rev-vdW-DF2": 0.84, "RPBE": 0.79, "BEEF-vdW": 0.81, "r²SCAN+rVV10": 0.83, "range": "0.05 eV, 6% of their mean size", "signs": "agree"}, "in_rev-vdW-DF2": {"move_off_the_site_Å": 0.01, "height_over_the_clean_face's_outermost_atoms_Å": -3.88, "nearest_neighbours_Å": {"Ru": [2.65, 2.65, 2.66, 2.68, 2.69, 2.7, 2.71, 2.71, 2.72, 2.72, 2.74, 2.74]}, "bader_charge_e": 0.07, "largest_move_of_a_film_atom_Å": 0.03, "it_and_its_neighbours_Å": "Cu 0.00 0.00 -3.88; Ru -1.60 1.18 -5.64; Ru -1.31 -1.50 -5.64; Ru 2.20 0.24 -2.41; Ru 0.71 0.08 -6.47; Ru -0.15 1.35 -1.56; Ru 0.14 -1.36 -1.56; Ru -2.05 -1.59 -3.11; Ru -2.35 1.11 -3.11; Ru 2.06 1.59 -4.69; Ru 2.35 -1.12 -4.69; Ru -0.30 2.73 -3.88; Ru 0.30 -2.73 -3.88"}}], "run_times": ["rev-vdW-DF2 single points on a crystal at several volumes in VASP, 2 runs (1 to 2 atoms): 370 to 406 s each on 16 vCPUs (AMD EPYC).", "RPBE single points on a crystal at several volumes in VASP, 2 runs (1 to 2 atoms): 24 to 45 s each on 16 vCPUs (AMD EPYC).", "BEEF-vdW single points on a crystal at several volumes in VASP, 2 runs (1 to 2 atoms): 333 to 384 s each on 16 vCPUs (AMD EPYC).", "r²SCAN+rVV10 single points on a crystal at several volumes in VASP, 2 runs (1 to 2 atoms): 81 to 132 s each on 16 vCPUs (AMD EPYC).", "a search with the learned potential PET-MAD, 5 runs (78 atoms): 43 to 76 s each on 16 vCPUs (AMD EPYC, Intel Xeon).", "rev-vdW-DF2 relaxation of a slab in VASP, with the learned potential PET-MAD choosing the steps, 6 runs (78 atoms): 1,652 to 2,507 s each on 16 vCPUs (AMD EPYC, Intel Xeon).", "rev-vdW-DF2 single point on a slab in VASP, with Bader's charges by critic2, 5 runs (78 atoms): 1,188 to 1,921 s each on 16 vCPUs (AMD EPYC, Intel Xeon).", "RPBE, BEEF-vdW and r²SCAN+rVV10 single points on a slab in VASP, 5 runs (78 atoms): 4,550 to 9,408 s each on 16 vCPUs (AMD EPYC).", "rev-vdW-DF2 test for spin in VASP, 5 runs (78 atoms): 2,540 to 4,293 s each on 16 vCPUs (AMD EPYC, Intel Xeon)."]}